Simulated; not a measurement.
{"material": "amorphous Mg₀.₆Al₀.₄O₁.₂ on monolayer MoS₂", "family": "amorphous insulators on monolayer channels", "design": {"channel": "MoS2", "host": "Mg", "guest": "Al", "share": 0.4, "nitrogen": 0}, "what": "one cell of amorphous Mg₀.₆Al₀.₄O₁.₂", "formula": "Al24Mg36O72", "method": "Quenched from the melt with the learned potential PET-MAD, which also gave the vibrations, and relaxed with its cell in r²SCAN (our DFT code). The gap with vibrations is from one snapshot, so its difference from the gap at rest is noisy. A gap is at Γ. It passes over one filled level for every 20 anions, and up to as many empty ones that are spread over fewer than ten atoms. The optical permittivity is from r²SCAN in VASP.", "check_against_measurements": {"summary": "This method failed its check, against 20 barriers for holes by photoemission on MoS₂ and WS₂ of one or more layers. A change of insulator was 1.31 eV off (root mean square), where 0.5 was allowed and predicting no change gives 1.28. The values were 1.0 eV off, and the worst, one each of TiO₂ and ZnO, 2.5 eV. Three changes of channel on silica were 0.95 eV off, against 0.57. Six conduction edges by internal photoemission were from 0.4 eV too low to 1.4 eV too high. These figures are from before hydrogen was tethered to the anions in the melt. The channel's gap, which the barrier for electrons subtracts, is unchecked, as are the density, the permittivity and the bonds.", "properties": {}}, "caveats": ["By our own rule, a cell is partly crystallised if its cations' strongest Bragg peak is over half a perfect crystal's. Glassy ones have 0.15 to 0.4 of it, and some lie between.", "The hybrid's gaps of these glasses can miss those of real films by about 2 eV either way. Silica's is 9.9 eV against a measured 8.9 (Afanas'ev and Stesmans, 2000)."], "quench_ps": 13.8, "partly_crystallised": false, "density_g_cm3": 2.903, "optical_permittivity_zz": 2.746, "gap_ev": {"r2scan": 3.903, "hse06": 4.914, "dielectric_dependent_pbe0": 6.757, "dielectric_dependent_pbe0_with_vibrations": 6.527}, "cations": {"Al": {"anions_around": 4.125, "median_bond_angstrom": 1.777}, "Mg": {"anions_around": 4.611, "median_bond_angstrom": 2.027}}, "largest_force_left_ev_angstrom": 0.041, "structure_from_learned_potential": {"lattice_angstrom": [[11.555, 0.0, 0.0], [0.0, 11.555, 0.0], [0.0, 0.0, 11.555]], "sites_fractional": [["O", 0.8645, 0.6729, 0.1543], ["Al", 0.8692, 0.6956, 0.4376], ["Al", 0.7116, 0.0537, 0.6841], ["Mg", 0.2508, 0.8443, 0.6208], ["O", 0.2197, 0.2122, 0.2585], ["O", 0.602, 0.2392, 0.1569], ["O", 0.8761, 0.5345, 0.7439], ["O", 0.2873, 0.8481, 0.1692], ["Al", 0.9381, 0.0235, 0.8143], ["O", 0.7383, 0.242, 0.3567], ["Mg", 0.9024, 0.0674, 0.0842], ["O", 0.0751, 0.5136, 0.2376], ["O", 0.1145, 0.7148, 0.6807], ["Mg", 0.4654, 0.8549, 0.1128], ["O", 0.9442, 0.8785, 0.767], ["O", 0.2091, 0.6019, 0.069], ["Mg", 0.6287, 0.9776, 0.8884], ["Mg", 0.3598, 0.8757, 0.8461], ["Al", 0.9851, 0.5394, 0.8582], ["O", 0.3417, 0.0009, 0.5936], ["O", 0.9242, 0.497, 0.9926], ["O", 0.5926, 0.5545, 0.3272], ["Mg", 0.1021, 0.8574, 0.4035], ["O", 0.3884, 0.4316, 0.1857], ["O", 0.7139, 0.0241, 0.0437], ["Al", 0.6989, 0.3535, 0.1046], ["O", 0.09, 0.3508, 0.6008], ["O", 0.699, 0.6599, 0.898], ["Al", 0.4967, 0.6743, 0.654], ["Mg", 0.4828, 0.4816, 0.4486], ["Al", 0.1334, 0.2022, 0.1331], ["Mg", 0.2178, 0.0903, 0.6669], ["O", 0.6425, 0.7139, 0.6363], ["Mg", 0.3523, 0.0964, 0.4545], ["Mg", 0.468, 0.59, 0.2101], ["O", 0.3674, 0.2447, 0.9959], ["Al", 0.6141, 0.1741, 0.2982], ["Mg", 0.7155, 0.8431, 0.5413], ["O", 0.611, 0.9545, 0.7232], ["Al", 0.3582, 0.0993, 0.0309], ["O", 0.4012, 0.788, 0.6995], ["O", 0.8062, 0.26, 0.0434], ["Mg", 0.0609, 0.2749, 0.7535], ["Al", 0.3355, 0.7937, 0.3186], ["Mg", 0.518, 0.9523, 0.3423], ["O", 0.8726, 0.741, 0.5849], ["O", 0.11, 0.2991, 0.0237], ["Mg", 0.7779, 0.6766, 0.7249], ["O", 0.2543, 0.7743, 0.9363], ["Al", 0.997, 0.8046, 0.6451], ["O", 0.9632, 0.151, 0.4743], ["O", 0.3542, 0.0395, 0.8935], ["O", 0.0465, 0.9151, 0.5503], ["Mg", 0.75, 0.6015, 0.2575], ["O", 0.2105, 0.2064, 0.8005], ["Al", 0.9415, 0.7954, 0.2066], ["Mg", 0.7791, 0.1803, 0.5036], ["Al", 0.593, 0.7322, 0.9856], ["Mg", 0.425, 0.1886, 0.8367], ["Mg", 0.4833, 0.9201, 0.6227], ["O", 0.9918, 0.1753, 0.1909], ["Mg", 0.6236, 0.5034, 0.8612], ["O", 0.19, 0.9352, 0.7692], ["O", 0.8076, 0.0091, 0.5712], ["O", 0.0107, 0.1054, 0.7009], ["O", 0.1006, 0.4534, 0.814], ["O", 0.2847, 0.4592, 0.6461], ["O", 0.8474, 0.3296, 0.5784], ["O", 0.651, 0.8026, 0.1108], ["Al", 0.834, 0.3905, 0.7179], ["Mg", 0.7448, 0.2282, 0.8787], ["O", 0.6497, 0.0247, 0.2668], ["O", 0.3209, 0.6397, 0.2925], ["Mg", 0.03, 0.5932, 0.101], ["O", 0.1153, 0.9902, 0.3063], ["Al", 0.5946, 0.1193, 0.0619], ["O", 0.3514, 0.4553, 0.8975], ["O", 0.3495, 0.9741, 0.3316], ["O", 0.4767, 0.6518, 0.0463], ["O", 0.7676, 0.4246, 0.2192], ["O", 0.9914, 0.3477, 0.3736], ["O", 0.9894, 0.6841, 0.9031], ["O", 0.4848, 0.7943, 0.2784], ["O", 0.6572, 0.1793, 0.6235], ["O", 0.9039, 0.302, 0.8204], ["Mg", 0.7187, 0.4215, 0.3982], ["O", 0.5161, 0.8535, 0.9347], ["Mg", 0.8803, 0.2921, 0.2527], ["O", 0.4713, 0.0362, 0.1081], ["Mg", 0.3333, 0.6148, 0.9541], ["Al", 0.2403, 0.9921, 0.2258], ["Mg", 0.2222, 0.3449, 0.9115], ["O", 0.8673, 0.5476, 0.3997], ["O", 0.8681, 0.925, 0.1801], ["O", 0.5839, 0.1524, 0.9122], ["Al", 0.3932, 0.4462, 0.7498], ["O", 0.2346, 0.1988, 0.52], ["O", 0.9743, 0.765, 0.3534], ["O", 0.217, 0.0689, 0.0873], ["O", 0.1118, 0.5499, 0.4817], ["O", 0.7367, 0.7454, 0.3885], ["Mg", 0.5687, 0.7167, 0.4119], ["Al", 0.7184, 0.9279, 0.1648], ["Al", 0.2403, 0.3507, 0.5408], ["O", 0.6892, 0.3725, 0.7642], ["Mg", 0.2736, 0.6087, 0.456], ["O", 0.2492, 0.7873, 0.4489], ["Al", 0.2028, 0.7546, 0.0793], ["Al", 0.5967, 0.3166, 0.6492], ["Al", 0.9613, 0.0366, 0.5743], ["O", 0.6096, 0.423, 0.0065], ["O", 0.0038, 0.0526, 0.9457], ["O", 0.4981, 0.5568, 0.754], ["Mg", 0.1063, 0.7947, 0.8408], ["Al", 0.9803, 0.3003, 0.514], ["Mg", 0.2396, 0.5151, 0.211], ["O", 0.4623, 0.3109, 0.7229], ["Mg", 0.4455, 0.3867, 0.0357], ["O", 0.4447, 0.6321, 0.5152], ["Mg", 0.8418, 0.6549, 0.9913], ["Mg", 0.1726, 0.0567, 0.8938], ["Mg", 0.3613, 0.3008, 0.2962], ["O", 0.3248, 0.4105, 0.4254], ["Al", 0.0172, 0.5017, 0.3726], ["Mg", 0.9494, 0.3319, 0.9856], ["O", 0.6042, 0.3971, 0.5237], ["O", 0.4777, 0.1808, 0.3632], ["Mg", 0.1249, 0.5329, 0.6538], ["Mg", 0.0826, 0.1512, 0.3481], ["O", 0.7913, 0.0719, 0.8125], ["O", 0.5642, 0.8862, 0.4842], ["O", 0.0641, 0.7773, 0.1231]]}, "structure_after_r2scan": {"lattice_angstrom": [[11.401, -0.057, 0.107], [-0.057, 11.174, -0.167], [0.107, -0.167, 12.011]], "sites_fractional": [["O", 0.8628, 0.6725, 0.1654], ["Al", 0.8747, 0.6921, 0.4354], ["Al", 0.6934, 0.0575, 0.6792], ["Mg", 0.2447, 0.8383, 0.6192], ["O", 0.2312, 0.1924, 0.2397], ["O", 0.6076, 0.2462, 0.1592], ["O", 0.874, 0.5439, 0.7574], ["O", 0.2878, 0.8545, 0.1697], ["Al", 0.9243, 0.0128, 0.8104], ["O", 0.744, 0.2488, 0.3612], ["Mg", 0.8929, 0.075, 0.0764], ["O", 0.0788, 0.4983, 0.2431], ["O", 0.1163, 0.7046, 0.6794], ["Mg", 0.4661, 0.859, 0.1215], ["O", 0.9139, 0.8632, 0.7549], ["O", 0.2071, 0.6004, 0.0723], ["Mg", 0.6262, 0.9845, 0.8857], ["Mg", 0.3728, 0.8653, 0.8476], ["Al", 0.9843, 0.5451, 0.865], ["O", 0.3189, 0.0115, 0.5894], ["O", 0.929, 0.5012, 0.9967], ["O", 0.587, 0.5595, 0.3163], ["Mg", 0.1045, 0.8665, 0.4068], ["O", 0.3877, 0.4254, 0.1751], ["O", 0.7107, 0.0224, 0.047], ["Al", 0.7095, 0.3547, 0.0961], ["O", 0.0877, 0.3443, 0.6111], ["O", 0.7051, 0.6641, 0.908], ["Al", 0.5055, 0.6806, 0.6555], ["Mg", 0.5024, 0.4843, 0.4444], ["Al", 0.1315, 0.1988, 0.1266], ["Mg", 0.1935, 0.0748, 0.6843], ["O", 0.6482, 0.7428, 0.6671], ["Mg", 0.3354, 0.1063, 0.4553], ["Mg", 0.4686, 0.586, 0.2051], ["O", 0.3649, 0.2432, 0.9853], ["Al", 0.6171, 0.1885, 0.2954], ["Mg", 0.715, 0.8309, 0.5425], ["O", 0.5583, 0.0154, 0.7352], ["Al", 0.353, 0.0961, 0.0215], ["O", 0.3979, 0.7929, 0.6943], ["O", 0.8087, 0.25, 0.0315], ["Mg", 0.0605, 0.2796, 0.758], ["Al", 0.3322, 0.8052, 0.3157], ["Mg", 0.5153, 0.9709, 0.3531], ["O", 0.8789, 0.7256, 0.5777], ["O", 0.112, 0.2992, 0.0239], ["Mg", 0.7912, 0.7053, 0.748], ["O", 0.2565, 0.7717, 0.9385], ["Al", 0.9968, 0.7932, 0.6453], ["O", 0.9504, 0.1366, 0.4815], ["O", 0.3499, 0.0302, 0.8901], ["O", 0.0492, 0.9085, 0.5572], ["Mg", 0.7515, 0.5852, 0.2628], ["O", 0.1974, 0.1969, 0.8055], ["Al", 0.9424, 0.802, 0.2128], ["Mg", 0.7697, 0.132, 0.4738], ["Al", 0.5939, 0.7322, 0.9912], ["Mg", 0.4447, 0.164, 0.8235], ["Mg", 0.4684, 0.9359, 0.619], ["O", 0.9905, 0.1791, 0.1875], ["Mg", 0.6274, 0.5064, 0.8574], ["O", 0.1728, 0.9266, 0.7707], ["O", 0.7961, 0.9903, 0.5774], ["O", 0.9997, 0.0974, 0.7021], ["O", 0.1026, 0.4583, 0.8181], ["O", 0.2908, 0.4562, 0.6399], ["O", 0.8525, 0.3511, 0.5814], ["O", 0.6452, 0.8032, 0.115], ["Al", 0.8362, 0.3961, 0.7222], ["Mg", 0.7421, 0.2325, 0.8774], ["O", 0.6526, 0.0323, 0.2705], ["O", 0.3232, 0.6445, 0.2881], ["Mg", 0.0271, 0.5851, 0.1167], ["O", 0.1117, 0.994, 0.306], ["Al", 0.5929, 0.1231, 0.0644], ["O", 0.3575, 0.4532, 0.8877], ["O", 0.3419, 0.9806, 0.3349], ["O", 0.4738, 0.6499, 0.0478], ["O", 0.7856, 0.4233, 0.2028], ["O", 0.9953, 0.3304, 0.3847], ["O", 0.9851, 0.6964, 0.9041], ["O", 0.4856, 0.8102, 0.2825], ["O", 0.6669, 0.1813, 0.6009], ["O", 0.9023, 0.3052, 0.8207], ["Mg", 0.7599, 0.4087, 0.4546], ["O", 0.5226, 0.8518, 0.9327], ["Mg", 0.8847, 0.2976, 0.2571], ["O", 0.4639, 0.0417, 0.1053], ["Mg", 0.3316, 0.6087, 0.959], ["Al", 0.2397, 0.0118, 0.2263], ["Mg", 0.2308, 0.3332, 0.9128], ["O", 0.8808, 0.5375, 0.402], ["O", 0.8669, 0.9312, 0.1812], ["O", 0.5853, 0.1594, 0.9241], ["Al", 0.3959, 0.4413, 0.7428], ["O", 0.2114, 0.222, 0.469], ["O", 0.9762, 0.7693, 0.3532], ["O", 0.2076, 0.0605, 0.0746], ["O", 0.1376, 0.5153, 0.4799], ["O", 0.7368, 0.7362, 0.3985], ["Mg", 0.5655, 0.7234, 0.3982], ["Al", 0.7166, 0.9314, 0.1661], ["Al", 0.2302, 0.3742, 0.5179], ["O", 0.6892, 0.3669, 0.7628], ["Mg", 0.2926, 0.6082, 0.4479], ["O", 0.25, 0.7869, 0.4479], ["Al", 0.202, 0.7594, 0.0792], ["Al", 0.6013, 0.3167, 0.6457], ["Al", 0.951, 0.0254, 0.5807], ["O", 0.6207, 0.422, 0.9994], ["O", 0.9879, 0.0443, 0.9375], ["O", 0.5042, 0.5569, 0.7467], ["Mg", 0.116, 0.7811, 0.8398], ["Al", 0.9803, 0.2886, 0.5244], ["Mg", 0.2427, 0.5157, 0.2055], ["O", 0.4654, 0.2998, 0.7177], ["Mg", 0.4521, 0.3837, 0.0275], ["O", 0.4633, 0.641, 0.5157], ["Mg", 0.845, 0.6629, 0.0046], ["Mg", 0.163, 0.0481, 0.8998], ["Mg", 0.364, 0.301, 0.292], ["O", 0.3426, 0.422, 0.4175], ["Al", 0.0301, 0.4861, 0.377], ["Mg", 0.9525, 0.3309, 0.9826], ["O", 0.6133, 0.4119, 0.5355], ["O", 0.4802, 0.1836, 0.3634], ["Mg", 0.1298, 0.5237, 0.6631], ["Mg", 0.0879, 0.1632, 0.3511], ["O", 0.7748, 0.0636, 0.8045], ["O", 0.5679, 0.903, 0.4906], ["O", 0.0621, 0.776, 0.1267]]}, "run_times": ["r²SCAN and HSE06 on the channel in our DFT code, 2 runs (3 to 12 atoms): 8 to 30 s each on 16 vCPUs (AMD EPYC, Intel Xeon).", "melt, quench and vibrations of the glass with PET-MAD, 6 runs (132 atoms): 1,480 to 3,333 s each on 4 vCPUs (AMD EPYC, Intel Xeon).", "r²SCAN relaxation of the glass in our DFT code, 6 runs (132 atoms): 103 to 296 s each on 16 vCPUs (AMD EPYC).", "levels of the glass in our DFT code, once with HSE06 and twice with dielectric-dependent PBE0, 6 runs (132 atoms): 271 to 443 s each on 16 vCPUs (AMD EPYC).", "melt and quench of the film with PET-MAD, 16 runs (155 atoms): 2,309 to 3,369 s each on 4 vCPUs (AMD EPYC).", "relaxation of the sheet on the film with PET-MAD and D3, 16 runs (191 atoms): 580 to 854 s each on 4 vCPUs (AMD EPYC).", "r²SCAN+rVV10 relaxation of the stack in our DFT code, 16 runs (191 atoms): 63 to 221 s each on 16 vCPUs (AMD EPYC, Intel Xeon)."]}